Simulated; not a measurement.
{"property": "core-level binding energies and their shifts (XPS)", "surface": "amorphous SiO₂ with 4.1 OH per nm²", "species": "What this step leaves on the surface.", "step": "Later ligand exchange, on amorphous SiO₂ with 4.1 OH per nm²: first RuCp₂ binds at O–H and loses Cp as CpH; and in this step the grafted group loses Cp as CpH to another O–H", "equation": "O–H* + O–Ru(C₅H₅)* → (O)₂Ru* + CpH", "notation": "A star marks what is bound to the surface. The atoms before a grafted atom count the surface's hydrogens that its ligands have taken, and it may be bonded to more. Cp is cyclopentadienyl.", "molecules": ["RuCp₂, bis(cyclopentadienyl)ruthenium", "CpH, cyclopentadiene"], "structure_from": "r²SCAN+rVV10 in our DFT code relaxed it, after a search with a learned potential. Nothing here shows that the step occurs, and the product may have lower forms.", "series": ["Core levels after a step on amorphous SiO₂ with 4.1 OH per nm²: first M(C₅H₅)₂ binds at O–H and loses Cp as CpH; and in this step the grafted group loses Cp as CpH to another O–H, changing the central atom M"], "slab": "The slab was cut from a glass that the learned potential PET-MAD-S 1.6 quenched from the melt, and that r²SCAN+rVV10 relaxed to zero stress. Its lower part is held, and the cut bonds there are capped with H or OH. That potential chose which silanols to condense, and annealed the top, and r²SCAN+rVV10 then chose among several forms. Here its cell has 60 O, 29 Si, 10 H and Ru in all, on 1.45 nm², which makes 0.69 of the added species per nm². This is one patch of 1.5 nm² of one glass, whose sites differ from each other and from other patches'. It has strained small rings, and hollows about 5 Å deep. The clean face is metastable, as a rearranged form of a slab of 101 atoms lies about 1.6 eV lower in r²SCAN+rVV10.", "definition": "A binding energy is the energy that takes one electron out of that atom's core shell, with the other electrons relaxed and the nuclei held, as in the main line of an X-ray photoelectron spectrum (XPS). It counts from the clean face's vacuum level, with the substrate's own lines held where they are on the clean face, as spectra are aligned in practice. A measured spectrum counts from the sample's Fermi level, and so lies several eV lower, so it's the distances between the lines here, the substrate's included, that compare with one. A shift is this line less the other, so that a positive one is a higher binding energy. Its initial-state part is the change in the depth of the shell's Kohn–Sham level without a hole, and its final-state part is the rest, which is negative where the hole is better screened. Satellites, multiplets and vibrations are left out.", "method": "Plane-wave PAW DFT in VASP 6.6.1, in r²SCAN, HSE06 and PBEsol, all on that one structure, with a cutoff of 450 eV, real-space projectors, Gaussian smearing of 0.05 eV, the Γ point, and the Coulomb kernel cut off across the vacuum. The PAW files are O, Si_GW, H and Ru. Each energy is the difference of two self-consistent total energies, with and without the hole (ΔSCF). The hole is spherical and has no spin, and the rest of the core is frozen. The runs are spin-polarised, with the total moment held at 4 μB. The electron leaves the slab. Our own classical correction turns the thin slab, with a hole in every cell, into a thick solid with one hole. It treats the hole as a charge in a layered dielectric (after Komsa and Pasquarello, Phys. Rev. Lett. 110, 095505, 2013), whose permittivity is the slab's own answer to a field in r²SCAN. With a hole the bands' fillings are held, with few or no empty bands, so VASP's warnings of too few bands and of their order are expected. The energy is minimised until a step gains under 3 meV, or for at most 21 steps (twice, if those still gain over 30), in PBEsol from the ground state's orbitals, and then in each other functional from the last one's. That aims at the state which grows out of the ground state, though where the hole pulls an empty level down, electrons can drift into it. Charges are Bader's, from critic2, and count the hole's own. They're only a rough guide to a shift, since a hole makes its atom's basin swell, and the border between two atoms of one element moves easily. So a species' gain of Bader electrons overstates what the hole draws from the slab, most of all where its atom is bonded to the surface. A bond here is a distance within about 0.4 Å of the sum of two covalent radii.", "scale": "The calculation gives only differences, so each functional is made to match one measured line of each element, which no shift depends on: Ru 3d5/2 at 280 eV from the Fermi level in ruthenium (as given by the X-Ray Data Booklet), with HSE06 made to match r²SCAN on RuCp2 gas instead; O 1s at 539.9 eV in H2O gas (as given by Ozaki et al., 2016); Si 2p3/2 at 107.1 eV in SiH4 gas (our estimate from the 107.3 eV that Ozaki et al., 2016 give for Si 2p, which we take for the doublet's centre). ", "known_errors": "Our lab check was on OH, water and small molecules on oxides, half of them on TiO₂. r²SCAN missed 14 measured shifts between two lines of one element in one sample by 0.30 eV on average, or 11% of their mean size (HSE06 by 0.31 eV and PBEsol by 0.29 eV), and by 1.1 at most, and had the right sign in 14 of the 14 of 0.2 eV or more. It missed 4 distances between lines of unlike elements by 0.34 eV on average, or 0.16% (HSE06 by 0.26 eV and PBEsol by 0.53 eV), and by 0.5 at most. That met our own marks. It had no case like this one, with such a species on this sort of substrate, so these values' errors may be larger. A transition metal's own line in a compound is less sure: r²SCAN missed 6 measured shifts of Ti, Cr, Fe and Co between gases by 0.45 eV on average, or 18% (HSE06 by 0.30 eV). The scale of Ru is set in a metallic crystal, and carries over to other materials less well. On such scales r²SCAN's binding energies of gases were off from measurements by -0.1 to +0.1 eV for Sn, -1.2 to -0.3 eV for Ti, -1.1 to -0.3 eV for Cr, +0.3 to +0.4 eV for Fe and +0.2 to +0.9 eV for Co (at most 0.3%), and no other element was tested. A distance between such a line and another element's has that error too, and shifts between like compounds should be surer. On the molecules by which we chose the PAW files, r²SCAN's shifts differed on average from those of all-electron PySCF, whose whole core relaxes, by 0.34 eV for Ru (5%; 3 molecules; 0.07 eV in the final-state part alone), 0.03 eV for O (2%; 8 molecules; 0.05 eV in the final-state part alone) and 0.18 eV for Si (7%; 6 molecules; 0.11 eV in the final-state part alone). In tests on a few insulators and semiconductors, a line moved by 0.03 eV on average and 0.16 at most with the holes twice as far apart, at the same coverage (21 holes, in PBEsol); by 0.03 eV on average and 0.10 at most with a thicker slab (9 holes, in PBEsol); by 0.01 eV on average and 0.08 at most with a finer k-mesh (15 holes, in PBEsol); by 0.03 eV on average and 0.13 at most with a cutoff of 600 eV and exact projectors (9 holes, in r²SCAN). Between our thin slabs of one compound, the distance of the substrate's own lines from each other varies by up to about 0.4 eV (0.7 in SrTiO₃). No shift of a surface species from a free molecule was checked against measurements, and such a one also has the error of the face's vacuum level. The lines are for this coverage, and include the field of the species in the other cells. In three PBEsol tests outside metals, a quarter of the coverage moved a line by 0.14 to 0.37 eV, or 14 to 27% of the species' change to the vacuum level. A line also depends on its structure: bonds 0.02 Å shorter moved one molecule's Hf 4f by 0.22 eV.", "substrate": {"about": "Its own lines are of a hole on one atom near the clean slab's middle, which is only 5 Å under its outermost atoms, moved by their initial-state shifts to the mean of that element's atoms there.", "binding_energy_eV": {"Si 2p3/2": {"r²SCAN": 108.86, "HSE06": 108.91, "PBEsol": 108.59}, "O 1s": {"r²SCAN": 538.2, "HSE06": 538.17, "PBEsol": 538.16}}, "standard_deviation_of_those_atoms'_levels_in_r²SCAN_eV": {"Si": 0.18, "O": 0.16}, "electronic_permittivity_in_the_slab's_middle_in_r²SCAN": 2.3, "change_of_the_vacuum_level_from_the_clean_face's_in_r²SCAN_eV": -0.37}, "lines": [{"line": "Ru 3d5/2", "atom": "Ru1", "which_is": "Ru, bonded to 2 O of the surface", "atoms_like_it_with_itself": 1, "bond_lengths_ang": {"surface O": [1.91, 1.92]}, "height_over_the_clean_face's_outermost_heavy_atom_ang": -0.1, "doubt": "Its energy was slow to settle, probably as electrons drifted into a level that the hole pulls down. So every functional's value may include some or all of that transfer, and a measured line may be split, or lie higher. The atom has a moment, so its measured line is split by the hole's spin, and this is only about the mean of those parts. The functionals differ by over 1 eV, which is far more than usual.", "binding_energy_eV": {"r²SCAN": 289.23, "HSE06": 289.69, "PBEsol": 288.67}, "shifts": [{"from": "free RuCp2's Ru bonded to 10 C", "eV": {"r²SCAN": 3.46, "HSE06": 3.92, "PBEsol": 2.95}, "initial-state_part_in_r²SCAN_eV": 3.01, "final-state_part_in_r²SCAN_eV": 0.45}], "in_r²SCAN": {"bader_charge_without_and_with_the_hole_e": [1.13, 1.2], "species'_gain_of_bader_electrons_with_the_hole": 0.93, "moment_without_and_with_the_hole_muB": [3.23, 2.48], "correction_for_the_hole's_images_already_included_eV": 2.24}}, {"line": "O 1s", "atom": "O2", "which_is": "surface O bonded to Si, and to Ru of the species", "atoms_like_it_with_itself": 2, "bond_lengths_ang": {"Si": [1.62], "species Ru": [1.91]}, "height_over_the_clean_face's_outermost_heavy_atom_ang": -0.5, "binding_energy_eV": {"r²SCAN": 536.98, "HSE06": 536.97, "PBEsol": 537.14}, "shifts": [{"from": "the substrate's own line", "eV": {"r²SCAN": -1.22, "HSE06": -1.2, "PBEsol": -1.02}, "initial-state_part_in_r²SCAN_eV": -0.51, "final-state_part_in_r²SCAN_eV": -0.71}], "in_r²SCAN": {"bader_charge_without_and_with_the_hole_e": [-1.32, -0.79], "moment_without_and_with_the_hole_muB": [0.18, 0.05], "range_of_the_like_atoms'_initial-state_shifts_from_this_one_eV": [0.0, 0.12], "correction_for_the_hole's_images_already_included_eV": 2.28}}], "agreement_of_the_functionals": {"shifts_whose_sign_they_agree_on": 2, "shifts_whose_sign_they_disagree_on": 0, "their_mean_span": "0.58 eV, or 25% of the shifts' mean size"}, "clean_face's_top_atoms'_binding_energies_in_r²SCAN_eV": ["O bonded to H and Si, 0.0 Å deep: 537.80", "O bonded to H and Si, 0.4 Å deep: 538.92", "O bonded to 2 Si, 2.8 Å deep: 538.15"], "structure": {"about": "In Å, with z along the outward normal. The atoms with lines are numbered, and the rest of the species and the slab's nearest atoms follow.", "cell_ang": [[12.048, 0.0, 0.0], [-0.184, 12.041, 0.0], [0.0, 0.0, 21.0]], "atoms": ["Ru1 0.00 0.00 0.00", "O2 0.14 1.86 -0.40", "Si 1.31 2.18 -1.48", "O 0.16 -1.91 0.05", "O 2.68 1.48 -0.94", "O 0.92 1.46 -2.91", "O 1.62 3.74 -1.67", "H 0.91 4.40 -1.56", "Si 0.20 -2.83 -1.26", "O 0.01 -1.88 -2.59"]}, "run_times": ["the ground state of a slab in VASP, in PBEsol and then r²SCAN and then HSE06, with its answer to a field (100 atoms): 1,702 s on 16 vCPUs (AMD EPYC).", "a core hole of a slab in VASP, in PBEsol and then r²SCAN and then HSE06, 2 runs (100 atoms): 869 to 1,376 s each on 16 vCPUs (AMD EPYC)."]}